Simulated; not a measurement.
{"formula": "KCu4(AsO4)3", "space_group": "C2/c", "property": "orbital make-up of the electronic states", "method": {"name": "r²SCAN+U (U = 3 eV on Cu), with Löwdin's projections of the states", "program": "our DFT code", "known_error": "In our tests on eleven compounds of Cr to Ni, VASP's U, which acts on other orbitals than our DFT code's, gave the d states 1 to 9 points more of the valence edge, in one made the lowest empty state another band's, and moved the d states' centre up by up to 0.4 eV and the anion's p down by up to 0.6 in the five where those were compared, while another choice of orbitals often changes a share by 10 to 60% of itself."}, "notes": ["Our DFT code projects the states on free atoms' orbitals, made orthogonal by Löwdin's method, and our own script averages over energy, so counts and shares are approximate.", "A shell's centre is the mean energy of the middle 80% of its filled states, over all its element's atoms, and its marks are the means around their 10% and 90% points. Its count includes its share of the bonds, so a formally empty shell has one too.", "What a shell has below the lowest energy that is counted, as in the 2s bands of N, O and F, is left out, so its count can be short.", "Energies are from the valence-band top, and states are counted down to −12 eV, or −17 for K 3p and As 4s. A shell may have gaps between its marks, so its centre is a mean and needn't be a level. Weight in a distant band can pull a mark far out, and the centre too.", "The U lowers the filled states of the shell that it acts on and raises the empty ones, so these figures depend on its size.", "The shares of the highest filled and the lowest empty state are means over any states that are degenerate with them. Those within 0.3 eV can differ, since a flatter band nearby can outweigh that state.", "The rest of the states lies in shells that aren't named, such as most elements' outer s, or in no orbital, as between the atoms. Most metals' empty p shells aren't projected on, so their neighbours' counts and shares take in part of that weight.", "The remaining notes are on the crystal's structure and ground state.", "In our tests on ten oxides and oxychlorides of divalent Cu, the gap in r²SCAN with a U missed measured ones by 0.4 eV on average, and was from 1.0 too narrow to 0.4 too wide.", "r²SCAN+U can choose the wrong magnetic order, or give one to a crystal that really has none."], "caution": "The crystal's structure or ground state is in some doubt; see the notes after the results.", "values": {"filled_shells": {"K 3p": {"electrons_per_atom": 6.0, "centre_eV": -10.79, "lower_mark_eV": -10.9, "upper_mark_eV": -10.7}, "Cu 3d": {"electrons_per_atom": 9.2, "centre_eV": -3.1, "lower_mark_eV": -5.2, "upper_mark_eV": -1.1}, "As 4s": {"electrons_per_atom": 0.5, "centre_eV": -8.8, "lower_mark_eV": -9.2, "upper_mark_eV": -6.0}, "As 4p": {"electrons_per_atom": 1.2, "centre_eV": -4.87, "lower_mark_eV": -6.5, "upper_mark_eV": -2.1}, "O 2p": {"electrons_per_atom": 5.1, "centre_eV": -2.72, "lower_mark_eV": -6.4, "upper_mark_eV": -0.5}}, "shares_within_0.3_eV_of_the_valence_band_top_percent": {"O 2p": 71, "Cu 3d": 25, "As 4p": 1, "the rest": 3}, "shares_within_0.3_eV_of_the_conduction_band_bottom_percent": {"Cu 3d": 67, "O 2p": 25, "As 4p": 2, "As 4s": 1, "the rest": 6}, "shares_of_the_highest_filled_state_percent": {"O 2p": 63, "Cu 3d": 33, "As 4p": 1, "the rest": 3}, "shares_of_the_lowest_empty_state_percent": {"Cu 3d": 70, "O 2p": 22, "As 4p": 2, "As 4s": 1, "the rest": 5}}, "structure": {"cell": {"a": 12.285, "b": 12.452, "c": 7.371, "beta": 118.44}, "sites": [["K", "4e", 0, 0.0122, 0.25], ["Cu", "4e", 0, 0.4963, 0.25], ["Cu", "4e", 0, 0.7374, 0.25], ["Cu", "8f", 0.2241, 0.157, 0.6437], ["As", "4e", 0, 0.2771, 0.25], ["As", "8f", 0.2328, 0.119, 0.1239], ["O", "8f", 0.0471, 0.2032, 0.4651], ["O", "8f", 0.1013, 0.3768, 0.2568], ["O", "8f", 0.115, 0.3863, 0.8241], ["O", "8f", 0.147, 0.1673, 0.8813], ["O", "8f", 0.1819, 0.0046, 0.6345], ["O", "8f", 0.2227, 0.1937, 0.3059]], "relaxed_in": "r²SCAN+U (U = 3 eV on Cu)", "starting_structure": "a calculated one from the Materials Project"}, "ground_state": {"method": "r²SCAN+U", "program": "our DFT code", "energy_above_hull_meV_per_atom": 0, "magnetic_order": "antiferromagnetic"}, "notes_on_the_results": {"notes": ["The highest energy at which K 3p holds most of the states is −10.59 eV, and the next band begins 1.15 eV above that.", "The remaining notes are on the crystal's structure and ground state.", "The electrons with a U may settle in several states, and this is the lowest that a search found in this cell."]}, "run_times": {"this_property": ["Our DFT code, r²SCAN+U single point with density of states (80 atoms, 36 k-points, 200-point k-mesh for the density of states, spin-polarised): 11 min on 16 vCPUs (AMD EPYC)."]}}